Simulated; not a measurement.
{"series": "surface segregation, as the strain changes (dopant: Sb; its sublattice: anion sites; crystal: GaAs; face: (001)-c(4×4)β; cover: none)", "what_changes": "the strain", "about": "These values are gathered from the members' own records, and the series may have further members that aren't given here. A pair of members is compared in the methods that have both. The methods disagree on it if two put it in opposite orders, each by more than any stated margin, and it's otherwise too close to tell if one is within that margin. Signs are counted likewise. A percentage is null where the mean size is within the margin. Agreement between methods doesn't show that they're right.", "quantities": [{"quantity": "the segregation energy from a deep layer to the lowest site in the outermost layer of the atoms that it replaces, with any cover left in place, in eV", "methods_and_checks": ["Plane-wave PAW DFT on slabs in the DFT code, with no zero-point terms. The structures were relaxed with r²SCAN+rVV10, and any other method is a single point on those. This sort of step missed our check against measurements. Against 6 measured segregation enthalpies on Si(001) and Ge(001), r²SCAN+rVV10 was off by 0.29 eV on average (53% of their mean size), and too low in 4. On the same structures the error was 0.30 eV (53%) in HSE06-D3(BJ), 0.26 eV (47%) in rev-vdW-DF2, 0.28 eV (51%) in RPBE. Of 9 differences over 0.3 eV between those cases, r²SCAN+rVV10 had the right sign in 8, and was off by 0.39 eV (72%) on average. The references are all one laboratory's, from growth that may not have reached equilibrium, and no compound was checked. RPBE has no dispersion term, so can put a state that dispersion binds, as it does a large adsorbed molecule, far too high. The methods' agreement is therefore also counted without it. "], "members": [{"member": "strained by −3.0% in its plane", "r²SCAN+rVV10": -0.96, "HSE06-D3(BJ)": -0.89, "rev-vdW-DF2": -0.87, "RPBE": -0.89}, {"member": "none", "r²SCAN+rVV10": -0.83, "HSE06-D3(BJ)": -0.77, "rev-vdW-DF2": -0.75, "RPBE": -0.77, "ωB97M-V": -0.81}, {"member": "strained by +3.0% in its plane", "r²SCAN+rVV10": -0.72, "HSE06-D3(BJ)": -0.67, "rev-vdW-DF2": -0.64, "RPBE": -0.66, "ωB97M-V": -0.71}], "agreement": {"margin": 0.03, "all methods but RPBE": {"on_each_member's_sign": {"agree": 3, "disagree": 0}, "on_each_pair's_order": {"agree": 3, "disagree": 0}}, "all methods": {"on_each_member's_sign": {"agree": 3, "disagree": 0}, "on_each_pair's_order": {"agree": 3, "disagree": 0}}, "HSE06-D3(BJ) against r²SCAN+rVV10": {"on_each_member's_sign": {"agree": 3, "disagree": 0}, "on_each_pair's_order": {"agree": 3, "disagree": 0}, "mean_difference": 0.06, "mean_absolute_difference_as_percent_of_the_mean_size": 7.2, "mean_absolute_difference_in_changes_between_members_as_percent_of_their_mean_size": 8.3}, "rev-vdW-DF2 against r²SCAN+rVV10": {"on_each_member's_sign": {"agree": 3, "disagree": 0}, "on_each_pair's_order": {"agree": 3, "disagree": 0}, "mean_difference": 0.0833, "mean_absolute_difference_as_percent_of_the_mean_size": 10.0, "mean_absolute_difference_in_changes_between_members_as_percent_of_their_mean_size": 4.2}, "ωB97M-V against r²SCAN+rVV10": {"on_each_member's_sign": {"agree": 2, "disagree": 0}, "on_each_pair's_order": {"agree": 1, "disagree": 0}, "mean_difference": 0.015, "mean_absolute_difference_as_percent_of_the_mean_size": 1.9, "mean_absolute_difference_in_changes_between_members_as_percent_of_their_mean_size": 9.1}, "RPBE against r²SCAN+rVV10": {"on_each_member's_sign": {"agree": 3, "disagree": 0}, "on_each_pair's_order": {"agree": 3, "disagree": 0}, "mean_difference": 0.0633, "mean_absolute_difference_as_percent_of_the_mean_size": 7.6, "mean_absolute_difference_in_changes_between_members_as_percent_of_their_mean_size": 4.2}}}, {"quantity": "the segregation energy from a deep layer to the lowest site in the second outermost layer of the atoms that it replaces, with any cover left in place, in eV", "methods_and_checks": ["Plane-wave PAW DFT on slabs in the DFT code, with no zero-point terms. The structures were relaxed with r²SCAN+rVV10, and any other method is a single point on those. This sort of step missed our check against measurements. Against 6 measured segregation enthalpies on Si(001) and Ge(001), r²SCAN+rVV10 was off by 0.29 eV on average (53% of their mean size), and too low in 4. On the same structures the error was 0.30 eV (53%) in HSE06-D3(BJ), 0.26 eV (47%) in rev-vdW-DF2, 0.28 eV (51%) in RPBE. Of 9 differences over 0.3 eV between those cases, r²SCAN+rVV10 had the right sign in 8, and was off by 0.39 eV (72%) on average. The references are all one laboratory's, from growth that may not have reached equilibrium, and no compound was checked. RPBE has no dispersion term, so can put a state that dispersion binds, as it does a large adsorbed molecule, far too high. The methods' agreement is therefore also counted without it. "], "members": [{"member": "strained by −3.0% in its plane", "r²SCAN+rVV10": -0.58, "HSE06-D3(BJ)": -0.54, "rev-vdW-DF2": -0.54, "RPBE": -0.54}, {"member": "none", "r²SCAN+rVV10": -0.5, "HSE06-D3(BJ)": -0.47, "rev-vdW-DF2": -0.47, "RPBE": -0.46, "ωB97M-V": -0.48}, {"member": "strained by +3.0% in its plane", "r²SCAN+rVV10": -0.43, "HSE06-D3(BJ)": -0.39, "rev-vdW-DF2": -0.4, "RPBE": -0.39, "ωB97M-V": -0.42}], "agreement": {"margin": 0.03, "all methods but RPBE": {"on_each_member's_sign": {"agree": 3, "disagree": 0}, "on_each_pair's_order": {"agree": 3, "disagree": 0}}, "all methods": {"on_each_member's_sign": {"agree": 3, "disagree": 0}, "on_each_pair's_order": {"agree": 3, "disagree": 0}}, "HSE06-D3(BJ) against r²SCAN+rVV10": {"on_each_member's_sign": {"agree": 3, "disagree": 0}, "on_each_pair's_order": {"agree": 3, "disagree": 0}, "mean_difference": 0.0367, "mean_absolute_difference_as_percent_of_the_mean_size": 7.3, "mean_absolute_difference_in_changes_between_members_as_percent_of_their_mean_size": 6.7}, "rev-vdW-DF2 against r²SCAN+rVV10": {"on_each_member's_sign": {"agree": 3, "disagree": 0}, "on_each_pair's_order": {"agree": 3, "disagree": 0}, "mean_difference": 0.0333, "mean_absolute_difference_as_percent_of_the_mean_size": 6.6, "mean_absolute_difference_in_changes_between_members_as_percent_of_their_mean_size": 6.7}, "ωB97M-V against r²SCAN+rVV10": {"on_each_member's_sign": {"agree": 2, "disagree": 0}, "on_each_pair's_order": {"agree": 1, "disagree": 0}, "mean_difference": 0.015, "mean_absolute_difference_as_percent_of_the_mean_size": 3.2, "mean_absolute_difference_in_changes_between_members_as_percent_of_their_mean_size": 14.3}, "RPBE against r²SCAN+rVV10": {"on_each_member's_sign": {"agree": 3, "disagree": 0}, "on_each_pair's_order": {"agree": 3, "disagree": 0}, "mean_difference": 0.04, "mean_absolute_difference_as_percent_of_the_mean_size": 7.9, "mean_absolute_difference_in_changes_between_members_as_percent_of_their_mean_size": 0.0}}}]}